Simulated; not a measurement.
{"formula": "LaAsTe", "space_group": "Pnma", "property": "surface energy and band edges", "of": {"face": "(1 0 2)", "terminations": ["half a plane of As, with As at 0.09 Å beneath it as cut", "half a plane of As, with Te at 0.41 Å beneath it as cut"]}, "method": {"name": "r²SCAN+rVV10 on a slab, with HSE06 for the band edges that are marked so", "program": "dft", "known_error": "In our tests on ten faces, ionisation energies were on average 0.4 eV off in HSE06 and 0.8 in r²SCAN, and up to 1.1 and 1.7 too low (MgO), and seven faces' affinities 0.3 and 0.4 eV off on average, and up to 0.9 and 1.2; the surface energy is untested."}, "notes": ["The band edges given are the crystal's own.", "Broken As–As bonds may be left dangling, and a face that rebonds can have a far lower energy and other band edges.", "The surface stress is rough: in our test on one face of a metal, it went from 0.8 to 1.9 N/m with the mesh and the thickness.", "The cut leaves half of one plane on each side, and a face that ends in a whole plane can have very different values.", "The cut breaks 7.6 La–As (3.13 to 3.34 Å), 7.6 La–Te (3.24 to 3.34 Å) and 1.3 As–As (2.63 Å) bonds per nm², for the two new faces together.", "The slab's two sides differ, so its energy and stress are their means, and any pair of numbers is in the order of the terminations.", "The slab is bare and stoichiometric. A learned potential (PET-OMat) chose its cut and starting positions, from which r²SCAN+rVV10 relaxed it, with its middle held. A reconstruction may have been missed.", "The values leave out spin–orbit coupling."], "caution": "Some of these results are doubtful; see the notes after them.", "values": {"mean_surface_energy_J_per_m2": 0.86, "ionisation_energy_eV": [5.08, 4.66], "electron_affinity_eV": [4.85, 4.44], "ionisation_energy_hse06_eV": [5.17, 4.76], "electron_affinity_hse06_eV": [4.73, 4.32], "work_function_eV": [4.67, 4.25], "mean_tensile_surface_stress_averaged_over_directions_N_per_m": 0.2, "outer_atoms_move_out_from_slab_middle_A": [{"As": -0.3}, {"As": -0.15}]}, "structure": {"cell": {"a": 7.902, "b": 4.179, "c": 10.343}, "sites": [["La", "4c", 0.2233, 0.25, 0.1559], ["As", "4c", 0.0879, 0.25, 0.4615], ["Te", "4c", 0.0919, 0.25, 0.8491]], "relaxed_in": "r²SCAN+rVV10", "starting_structure": "a measured one from the Crystallography Open Database", "slab": {"atoms": 120, "thickness_A": 21.6, "surface_cell": {"a": 8.36, "b": 18.89, "gamma": 90.0}}}, "ground_state": {"method": "r²SCAN+rVV10", "program": "dft", "energy_above_hull_meV_per_atom": 0, "magnetic_order": "none"}, "notes_on_the_results": {"notes": ["Relaxing forms new As–Te bonds of 2.61 Å.", "It moves Te atoms by up to 1.4 Å, so the values are of a face that has rearranged, and may no longer end as it was cut.", "The slab has no gap, because its faces have states of their own or charge passes between them. Moments or a larger reconstruction could open a gap and lower the energy.", "In the slab's middle the Fermi level lies 0.2 eV above the crystal's gap. In a thick crystal, charge would pass between the face and the inside and bend the bands, so the ionisation energy and the affinity may be too high by about as much.", "HSE06 was run on a mesh that is coarse for a slab with no gap, so its band edges are less sure.", "The surface stress isn't converged with thickness: a thinner slab gives 0.5 N/m.", "The final run, on a finer mesh than the relaxation's, leaves forces of up to 0.10 eV/Å, so the moves are rough.", "Another cut of this face, which the learned potential puts about as low or lower, wasn't calculated to the end or failed a check.", "The remaining notes are on the crystal's structure and ground state.", "In r²SCAN+rVV10, a gap as narrow as this crystal's is often half the real one, or less."]}, "run_times": {"this_property": ["The learned potential PET-OMat, first guess at the structure, which DFT may not use (12 atoms): 10 s on 4 vCPUs (AMD EPYC).", "The learned potential PET-OMat, screening and relaxations of candidate slabs, 3 runs (at most 128 atoms): from 32 s (1 face) to 4.2 min (14 faces) on 16 vCPUs, summing to 5.8 min.", "r²SCAN+rVV10 relaxation in a fixed cell, 6 runs (cell with vacuum): from 25 s (24 atoms, 12 k-points, 5 steps) to 4.6 min (72 atoms, 10 k-points, 6 steps) on 16 vCPUs (AMD EPYC), summing to 9.9 min.", "r²SCAN+rVV10 relaxation in a fixed cell (120 atoms, 10 k-points, cell with vacuum, 7 steps): 9.1 min on 32 vCPUs (AMD EPYC).", "r²SCAN+rVV10 single point, 14 runs: from 15 s (24 atoms, 64 k-points) to 7.5 min (120 atoms, 21 k-points, cell with vacuum) on 16 vCPUs (AMD EPYC), summing to 34 min.", "r²SCAN+rVV10 single point, 5 runs: from 23 s (12 atoms, 112 k-points) to 31 s (24 atoms, 12 k-points, cell with vacuum) on 4 vCPUs (AMD EPYC), summing to 2.3 min.", "r²SCAN+rVV10 single point with band energies, 2 runs (36 atoms, cell with vacuum): 57 s (21 k-points, bands at 21 k-points) and 96 s (28 k-points, bands at 26 k-points) on 16 vCPUs (AMD EPYC).", "r²SCAN+rVV10 single point with band energies, 2 runs (12 atoms, bands at 1 k-point): 13 s (72 k-points) and 15 s (48 k-points) on 4 vCPUs (AMD EPYC).", "HSE06 single point with band energies, 2 runs (12 atoms, 48 k-points): 38 s (bands at 1 k-point) and 57 s (bands at 4 k-points) on 16 vCPUs (AMD EPYC).", "HSE06 single point, 2 runs (24 atoms, cell with vacuum): 77 s (8 k-points) and 1.8 min (12 k-points) on 16 vCPUs (AMD EPYC).", "HSE06 single point (72 atoms, 6 k-points, cell with vacuum): 5.3 min on 32 vCPUs (AMD EPYC).", "Together these used 23 vCPU-hours.", "These runs were for 4 cuts of its faces together."]}}